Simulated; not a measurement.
{"formula": "Li2PdO2", "space_group": "Immm", "property": "Seebeck coefficient against doping and temperature", "of": {"carriers": "electrons"}, "method": {"name": "Boltzmann equation at a constant relaxation time, on HSE06's bands with spin–orbit coupling, as our own script fitted them to its levels and r²SCAN's", "program": "The DFT code and BoltzTraP2 26.3.1", "known_error": "In our only tests with gaps over 1 eV in r²SCAN, on three oxides and TiCoSb, whose gaps reach 2.2 eV, it fell short of all 14 measured coefficients, typically by a third."}, "notes": ["BoltzTraP2 interpolated the bands from 483 k-points that symmetry leaves distinct, and misses further points near the edges by about 1 meV.", "Each mass is that of one parabolic band with as many electrons and the same conductivity or Seebeck coefficient.", "The values without an axis are for grains of all orientations side by side.", "While one sign of carrier conducts, the coefficient depends on how the relaxation time changes with energy, and not on its length. The second set of values has scattering in proportion to the density of states, which in doped crystals missed measurements by more, nearly always falling short, and sometimes had the wrong sign.", "Doping only moves the Fermi level in the static crystal's bands, which is crude at 10²¹ per cm³. Phonon drag and polarons are left out, and whether the crystal can be so doped or so heated isn't calculated.", "The remaining notes are on the crystal's structure and ground state.", "In our tests on compounds of Rh, Ir, Pd, Pt or Au with oxygen or a halogen, the gap in r²SCAN was typically 30 to 50% narrower than HSE06's, which may itself be too wide."], "caution": "Some of these results are doubtful; see the notes after them.", "values": {"net_doping_per_cm3": [1e+18, 1e+19, 1e+20, 1e+21], "seebeck_coefficient_microvolt_per_K": {"300 K": [-582, -385, -197, -64], "600 K": [-678, -480, -286, -119], "900 K": [-737, -539, -343, -163]}, "seebeck_coefficient_with_scattering_by_density_of_states_microvolt_per_K": {"300 K": [-525, -329, -148, -31], "600 K": [-618, -420, -227, -65], "900 K": [-670, -472, -276, -97]}, "seebeck_coefficient_by_axis_microvolt_per_K": {"a": {"300 K": [-582, -385, -198, -64], "600 K": [-680, -482, -287, -121], "900 K": [-740, -542, -346, -166]}, "b": {"300 K": [-580, -383, -195, -61], "600 K": [-674, -476, -282, -114], "900 K": [-732, -534, -337, -158]}, "c": {"300 K": [-581, -384, -196, -63], "600 K": [-676, -478, -284, -116], "900 K": [-734, -536, -339, -159]}}, "conductivity_over_relaxation_time_1e18_per_ohm_m_s": {"300 K": [0.029, 0.29, 2.8, 25], "600 K": [0.027, 0.26, 2.6, 23], "900 K": [0.024, 0.24, 2.3, 21]}, "conductivity_over_relaxation_time_by_axis_1e18_per_ohm_m_s": {"a": {"300 K": [0.05, 0.5, 4.9, 43], "600 K": [0.046, 0.46, 4.5, 41], "900 K": [0.041, 0.41, 4.1, 37]}, "b": {"300 K": [0.0063, 0.063, 0.61, 5.2], "600 K": [0.0056, 0.056, 0.55, 4.8], "900 K": [0.0049, 0.049, 0.48, 4.3]}, "c": {"300 K": [0.031, 0.31, 3.1, 26], "600 K": [0.028, 0.28, 2.8, 25], "900 K": [0.025, 0.25, 2.5, 22]}}, "fermi_level_above_the_conduction_band_bottom_eV": {"300 K": [-0.11, -0.05, 0.02, 0.16], "600 K": [-0.28, -0.16, -0.03, 0.14], "900 K": [-0.47, -0.29, -0.11, 0.11]}, "conductivity_mass_in_electron_masses": {"300 K": [0.97, 0.97, 0.99, 1.1], "600 K": [1.1, 1.1, 1.1, 1.2], "900 K": [1.2, 1.2, 1.2, 1.3]}, "seebeck_mass_in_electron_masses": {"300 K": [2.0, 2.0, 2.0, 2.2], "600 K": [2.1, 2.1, 2.1, 2.2], "900 K": [2.2, 2.2, 2.2, 2.3]}, "highest_power_factor_over_relaxation_time_1e10_W_per_m_K2_s": {"300 K": 12, "600 K": 33, "900 K": 56}, "doping_at_that_power_factor_per_cm3": {"300 K": 3e+20, "600 K": 7e+20, "900 K": 1e+21}, "seebeck_coefficient_at_that_power_factor_microvolt_per_K": {"300 K": -128, "600 K": -137, "900 K": -163}, "gap_of_these_bands_eV": 3.19}, "structure": {"cell": {"a": 2.991, "b": 3.743, "c": 9.203}, "sites": [["Li", "4i", 0, 0, 0.2992], ["Pd", "2a", 0, 0, 0], ["O", "4j", 0.5, 0, 0.1509]], "relaxed_in": "r²SCAN", "starting_structure": "a measured one from the Crystallography Open Database"}, "ground_state": {"method": "r²SCAN", "program": "dft", "energy_above_hull_meV_per_atom": 0, "magnetic_order": "none"}, "notes_on_the_results": {"notes": ["The bands are r²SCAN's, corrected by a fit to HSE06's own levels at 78 k-points. Near the edges the fit misses a point that is left out of it by about 8 meV, on average.", "The bands have a gap of 3.19 eV, against a gap of 1.61 eV in r²SCAN with spin–orbit coupling.", "Within 0.3 eV of their bottom, the conduction bands have minima at a point near k = (0.28, 0.01, 1) (2 valleys). Here k is in the reciprocal axes of the conventional cell. Valleys with a barrier of under 15 meV between them count as one.", "The highest power factor is sought among the dopings of 10¹⁷ to 10²¹ per cm³ that give the coefficient the carriers' own sign, and leave the Fermi level within 0.5 eV of the gap. At 900 K it is still rising at one of those limits."]}, "run_times": {"this_property": ["r²SCAN+SOC single point with band energies, 2 runs (5 atoms, 200 k-points): 17 s (bands at 149 k-points) and 24 s (bands at 287 k-points) on 16 vCPUs (Intel Xeon).", "r²SCAN+SOC single point with band energies, 3 runs (5 atoms, 200 k-points): from 10 s (bands at 30 k-points) to 19 s (bands at 80 k-points) on 4 vCPUs (Intel Xeon), summing to 40 s.", "Gaussian-process model of a hybrid's correction to the bands, 3 runs: 2 s each on 4 vCPUs (AMD EPYC), summing to 6 s.", "HSE06+SOC single point with band energies, 2 runs (5 atoms, 135 k-points, light settings): 21 s (bands at 28 k-points) and 27 s (bands at 20 k-points) on 16 vCPUs (Intel Xeon).", "BoltzTraP2, band interpolation and Boltzmann transport (5 atoms, 5 bands, 483 irreducible k-points): 10 s on 4 vCPUs (AMD EPYC).", "BoltzTraP2, band interpolation and search for valleys (5 atoms, 5 bands, 483 irreducible k-points): 11 s on 4 vCPUs (AMD EPYC).", "Together these used 28 vCPU-minutes."]}}